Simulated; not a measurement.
{"formula": "Pt6SnBi", "space_group": "P4/mmm", "property": "relaxed structure and formation energy", "method": {"name": "r²SCAN", "program": "dft", "known_error": "On alloys and other crystals with few anions or none in our tests, it missed measured formation enthalpies by 0.05 eV per atom and volumes by 1.5% on average. Its competing phases and elements may have used any of our builds. Put on one zero, their energies agreed within 0.13 meV per atom in nine of ten, but about one magnetic run in fifty ended in another state."}, "notes": ["A learned potential took the relaxation's first steps, and DFT finished it. No distortion of lower symmetry was looked for, except any that an order of spins or orbitals brings, so the crystal may be unstable against one.", "The values with spin–orbit coupling rest on a further run, with no atom moved. All the others leave it out. In our tests on four compounds of Pb, formation energies lay 0.12 eV per atom below measured enthalpies on average without the coupling, and 0.03 below with it.", "The hull is built from a list of measured and predicted phases of these elements, in the same method. Most of those were relaxed by a learned potential and then loosely by DFT, which in a few left the potential's cell as it was.", "In our tests the cohesive energies of 22 transition metals missed by 0.4 eV per atom on average, and a compound carries its elements' errors in proportion.", "Without spin–orbit coupling, which lowers free atoms of Tl, Pb, Bi and Po, the cohesive energy is too high.", "The states at the Fermi level are averaged over about 0.1 eV.", "A label such as Pt1 counts that element's sites, in the structure's order.", "The formation energy is relative to fcc Pt, grey Sn and rhombohedral Bi.", "Our list of phases has no other structure of this formula, so none was compared.", "r²SCAN puts grey tin, the reference for Sn, about 0.1 eV per atom too far below white tin, the metal (against the real difference in Mehl et al., arXiv:2010.07168). So a metal's formation energy can be about 0.1 eV too high for each Sn atom, as our fit to measured intermetallics also finds, with a wide scatter. That changes its energy above the hull only where elemental Sn is a competing phase."], "structure": {"cell": {"a": 4.095, "c": 8.115}, "sites": [["Pt", "1a", 0, 0, 0], ["Pt", "1b", 0, 0, 0.5], ["Pt", "4i", 0, 0.5, 0.2384], ["Sn", "1c", 0.5, 0.5, 0], ["Bi", "1d", 0.5, 0.5, 0.5]], "relaxed_in": "r²SCAN", "before_relaxation": {"source": "a calculated one from the Alexandria database", "space_group": "P4/mmm", "cell": {"a": 4.134, "c": 8.176}, "sites": [["Pt", "1a", 0, 0, 0], ["Pt", "1b", 0, 0, 0.5], ["Pt", "4i", 0, 0.5, 0.2382], ["Sn", "1c", 0.5, 0.5, 0], ["Bi", "1d", 0.5, 0.5, 0.5]]}}, "values": {"formation_energy_eV_per_atom": -0.167, "energy_above_hull_meV_per_atom": 99, "cohesive_energy_eV_per_atom": 5.12, "band_gap_eV": 0.0, "states_at_fermi_level_per_eV_per_atom": 0.43, "unenhanced_sommerfeld_coefficient_mJ_per_K2_per_mol_of_atoms": 1.01, "density_g_per_cm3": 18.28, "volume_Å3_per_atom": 17.01, "magnetic_order": "none", "formation_energy_with_spin_orbit_eV_per_atom": -0.091, "band_gap_with_spin_orbit_eV": 0.0, "states_at_fermi_level_with_spin_orbit_per_eV_per_atom": 0.55, "dimensions_of_bonding": 3, "is_polar": false, "nearest_neighbours_Å": {"Pt–Pt": 2.82, "Pt–Sn": 2.82, "Pt–Bi": 2.9}, "neighbours": {"Pt1": "8 Pt at 2.82 Å and 4 Sn at 2.90 Å [cuboctahedron]", "Pt2": "4 Bi at 2.90 Å and 8 Pt at 2.95 Å [cuboctahedron]", "Pt3": "8 Pt (2 at 2.82, 4 at 2.90 and 2 at 2.95 Å), 2 Sn at 2.82 Å and 2 Bi at 2.95 Å [cuboctahedron]", "Sn": "12 Pt (8 at 2.82 and 4 at 2.90 Å) [cuboctahedron]", "Bi": "12 Pt (4 at 2.90 and 8 at 2.95 Å) [cuboctahedron]"}, "lowest_mixture_of_other_formulas": [{"formula": "Pt3Sn", "space_group": "Pm-3m", "share_of_atoms": 0.5, "formation_energy_eV_per_atom": -0.393, "structure_is_from": "the Materials Project"}, {"formula": "PtBi", "space_group": "P6_3/mmc", "share_of_atoms": 0.25, "formation_energy_eV_per_atom": -0.277, "structure_is_from": "the Materials Project"}, {"formula": "Pt", "share_of_atoms": 0.25}], "energy_above_that_mixture_meV_per_atom": 99}, "notes_on_the_results": {"notes": ["No lower state came from starting with parallel spins."]}, "run_times": {"relaxation_and_ground_state": ["The learned potential PET-MAD, first guess at the structure, which DFT may not use (8 atoms): 13 s on 4 vCPUs (AMD EPYC).", "r²SCAN single point, 5 runs (8 atoms): from 18 s (64 k-points, spin-polarised) to 31 s (648 k-points) on 4 vCPUs (Intel Xeon), summing to 2.0 min.", "r²SCAN relaxation (8 atoms, 294 k-points, 4 steps): 28 s on 4 vCPUs (Intel Xeon).", "r²SCAN single point with band energies (8 atoms, 384 k-points, bands at 160 k-points): 22 s on 4 vCPUs (Intel Xeon).", "r²SCAN single point with density of states (8 atoms, 128 k-points, 1,024-point k-mesh for the density of states): 24 s on 4 vCPUs (Intel Xeon).", "r²SCAN+SOC single point with density of states (8 atoms, 128 k-points, 1,024-point k-mesh for the density of states): 31 s on 16 vCPUs (Intel Xeon).", "Together these used 22 vCPU-minutes."]}}